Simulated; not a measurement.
{"formula": "Cu3GeTe4", "space_group": "I-42m", "property": "relaxed structure and formation energy", "method": {"name": "r²SCAN+rVV10", "program": "dft"}, "notes": ["A learned potential took the relaxation's first steps, and DFT finished it. No distortion of lower symmetry was looked for, except any that an order of spins or orbitals brings, so the crystal may be unstable against one.", "The values with spin–orbit coupling rest on a further run, with no atom moved. All the others leave it out.", "The hull is built from a list of measured and predicted phases of these elements, in the same method. Most of those were relaxed by a learned potential and then loosely by DFT, which in a few left the potential's cell as it was.", "In our tests the cohesive energies of 22 transition metals missed by 0.4 eV per atom on average, and a compound carries its elements' errors in proportion.", "The states at the Fermi level are averaged over about 0.1 eV.", "A label such as Cu1 counts that element's sites, in the structure's order.", "The formation energy is relative to fcc Cu, diamond Ge and trigonal Te."], "values": {"formation_energy_eV_per_atom": -0.117, "energy_above_hull_meV_per_atom": 0, "cohesive_energy_eV_per_atom": 3.43, "band_gap_eV": 0.0, "states_at_fermi_level_per_eV_per_atom": 0.41, "unenhanced_sommerfeld_coefficient_mJ_per_K2_per_mol_of_atoms": 0.97, "density_g_per_cm3": 6.23, "volume_Å3_per_atom": 25.76, "magnetic_order": "none", "formation_energy_with_spin_orbit_eV_per_atom": -0.111, "band_gap_with_spin_orbit_eV": 0.0, "states_at_fermi_level_with_spin_orbit_per_eV_per_atom": 0.42, "dimensions_of_bonding": 3, "is_polar": false, "nearest_neighbours_Å": {"Cu–Te": 2.53, "Ge–Te": 2.63}, "neighbours": {"Cu1": "4 Te at 2.54 Å [CuTe₄ tetrahedron]", "Cu2": "4 Te at 2.53 Å [CuTe₄ tetrahedron]", "Ge": "4 Te at 2.63 Å [GeTe₄ tetrahedron]", "Te": "3 Cu (2 at 2.53 and 1 at 2.54 Å) and 1 Ge at 2.63 Å"}, "lowest_mixture_of_other_formulas": [{"formula": "Cu5Ge2Te7", "space_group": "C2", "share_of_atoms": 0.875, "formation_energy_eV_per_atom": -0.114, "structure_is_by_analogy": true}, {"formula": "CuTe", "space_group": "Pmmn", "share_of_atoms": 0.125, "formation_energy_eV_per_atom": -0.069, "structure_is_from": "the Materials Project"}], "energy_above_that_mixture_meV_per_atom": -9}, "structure": {"cell": {"a": 5.907, "c": 11.809}, "sites": [["Cu", "2a", 0, 0, 0], ["Cu", "4d", 0, 0.5, 0.25], ["Ge", "2b", 0, 0, 0.5], ["Te", "8i", 0.2431, 0.2431, 0.1294]], "relaxed_in": "r²SCAN+rVV10", "before_relaxation": {"source": "a guess, made by putting other elements into another crystal's structure, and relaxing or resizing it with learned potentials", "space_group": "I-42m", "cell": {"a": 5.936, "c": 11.924}, "sites": [["Cu", "2a", 0, 0, 0], ["Cu", "4d", 0, 0.5, 0.25], ["Ge", "2b", 0, 0, 0.5], ["Te", "8i", 0.2451, 0.2451, 0.1286]]}}, "notes_on_the_results": {"notes": ["Through its 4 Te, each Cu shares corners with 8 Cu (Cu–Te–Cu 111°) and 4 Ge. Through its 4 Te, Ge shares corners with 12 Cu.", "Another structure of this formula, one from OQMD in space group Pmn2_1, lies 9 meV per atom above the crystal.", "The relaxed crystal is itself among the listed phases, one built by analogy with a form of Cu₃SiTe₄.", "No lower state came from starting with parallel spins."], "on_the_method": {"known_error": "On compounds with a large volume per atom in our tests, it missed measured formation enthalpies by 0.06 eV per atom and volumes by 1.7% on average. Its competing phases and elements may have used any of our builds. Put on one zero, their energies agreed within 0.13 meV per atom in nine of ten, but about one magnetic run in fifty ended in another state."}}, "run_times": {"relaxation_and_ground_state": ["The learned potential PET-MAD, first guess at the structure, which DFT may not use (8 atoms): 7 s on 4 vCPUs (AMD EPYC).", "r²SCAN+rVV10 single point, 5 runs (8 atoms): from 10 s (147 k-points, light settings) to 20 s (432 k-points) on 4 vCPUs (AMD EPYC), summing to 78 s.", "r²SCAN+rVV10 relaxation (8 atoms, 200 k-points, 5 steps): 12 s on 16 vCPUs (AMD EPYC).", "r²SCAN+rVV10 single point with band energies (8 atoms, 245 k-points, bands at 105 k-points): 10 s on 16 vCPUs (AMD EPYC).", "r²SCAN+rVV10 single point with density of states (8 atoms, 5×5×5 k-mesh, 10×10×10 k-mesh for the density of states): 10 s on 16 vCPUs (AMD EPYC).", "r²SCAN+rVV10+SOC single point with density of states (8 atoms, 5×5×5 k-mesh, 10×10×10 k-mesh for the density of states): 27 s on 16 vCPUs (AMD EPYC).", "Together these used 21 vCPU-minutes."]}}